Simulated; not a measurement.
{"formula": "Ba2Mg4Ga3Al", "space_group": "P-4m2", "property": "Bader charges", "method": {"name": "r²SCAN, with Bader's analysis of the density", "program": "our DFT code", "known_error": "In our tests on over 100 crystals, our DFT code's and VASP's mean charges of an element differed by 0.01 e in the median, and by about 0.3 e at most, in perchlorates, where our DFT code's match a calculation with all the electrons."}, "notes": ["Sites are numbered by element in the order of the structure's list, and are given only where an element's atoms differ by 0.05 e or more.", "A Bader charge is not an oxidation state: in a salt it's usually smaller, and in an alloy it also counts how the atoms share the space.", "Our own script averages the atoms' charges, and gives any maximum of the density on a bond between two like atoms of a non-metal or metalloid to those atoms.", "Electrons between the atoms, as in an electride, count as an atom's unless the density has a maximum there."], "structure": {"cell": {"a": 4.729, "c": 11.781}, "sites": [["Ba", "2g", 0, 0.5, 0.2501], ["Mg", "1a", 0, 0, 0], ["Mg", "1b", 0.5, 0.5, 0], ["Mg", "2g", 0, 0.5, 0.6327], ["Ga", "1c", 0.5, 0.5, 0.5], ["Ga", "2g", 0, 0.5, 0.8695], ["Al", "1d", 0, 0, 0.5]], "relaxed_in": "r²SCAN", "starting_structure": "a calculated one from the Alexandria database"}, "values": {"mean_charges_e": {"Ba": 1.16, "Mg": 1.3, "Ga": -2.07, "Al": -1.32}, "charges_of_unlike_sites_e": {"Mg1": 1.34, "Mg2": 1.34, "Mg3": 1.27, "Ga1": -1.47, "Ga2": -2.37}, "mean_basin_volumes_Å3": {"Ba": 29.6, "Mg": 9.7, "Ga": 42.9, "Al": 37.1}}, "ground_state": {"method": "r²SCAN", "program": "our DFT code", "energy_above_hull_meV_per_atom": 79, "magnetic_order": "none"}, "run_times": {"this_property": ["Our DFT code, r²SCAN single point with Bader charges (10 atoms, 384 k-points): 34 s on 4 vCPUs (Intel Xeon)."]}}